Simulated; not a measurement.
{"fragment": "TiCl4", "formula": "TiCl4", "covered_by": "I*, 8 in the cell, or 5.9 a nm²", "face": "C54-TiSi₂(111)", "about": "Part of a network of reactions for the thermal atomic layer deposition of TiSi2 on itself. The slab was cut from the crystal at rev-vdW-DF2's lattice (a = 4.805, b = 8.267, c = 8.541 Å), and is 6.9 Å thick, with its lowest 42% of atoms held and Si outermost. In rev-vdW-DF2 it had the lowest surface energy of 26 endings of 9 low-index faces that aren't polar, each in its smallest cell, at chemical potentials midway between those of the film's equilibria with its two neighbouring solids. In rev-vdW-DF2's tests of this slab with Cl, CO and an adatom, a finer k-mesh than the energies' moved an energy of adsorption by up to 0.01 eV (1.1%), a wider cell (where the site was the same) by 0.006 eV (0.5%), and more held layers by 0.04 eV (3.5%), where the percentages are of those energies' mean size. The film is taken to be this form of the crystal, though it may grow in another, or be amorphous.", "method": "Plane-wave PAW DFT in our DFT code. rev-vdW-DF2 made the structures and vibrations, from starts that learned potentials proposed, and r²SCAN+rVV10, optB88-vdW and RPBE are single points on those structures. optB88-vdW is close kin to rev-vdW-DF2, so their agreement shows little. RPBE has no dispersion, so it binds large fragments too weakly, to the slab and to each other. A star marks what is adsorbed. Energies are electronic, with no zero-point energy unless they say so. PET-MAD ran with D3 dispersion. The slab is Ti24Si48, with its lowest 30 atoms held, in a cell of 1.36 nm² by 27.5 Å, with a dipole correction. Its k-mesh is 2×2 shifted for structures and 3×3 for energies, which are extrapolated from a Gaussian smearing of 0.2 eV. Each energy had a search for lower electronic states. rev-vdW-DF2's also tested for a magnet, and the other methods have spin only where it found one. In a bond or a structure the slab's atoms are marked (s) and the layer's (l), and z is from the slab's highest atom under the layer alone. Atoms count as bonded within 1.22 times the sum of their covalent radii plus 0.1 Å, and hollows of different stacking aren't told apart. Wavenumbers are with the slab held still, so by the reduced mass the stretch of a bond to one of its atoms is too low, by up to about half where that atom is much the lighter. The layer is held still too, so the stretch of a heavy atom's bond to one of its light atoms can be several times too low. The layer's copies are spectators, and whatever the equation names is added to them. Every structure has that same count, which stay whole on the slab but are arranged anew, and its energy is taken against the layer alone, as its own search arranged it, which needn't be the lowest way. What is added can squeeze the spectators into the rest of a small cell, which can cost more than on a wide face at this coverage. Only a metal atom that is added, bare or in a complex, may bond to spectators, and not if one of its ligands is their like. Any other bond to one counts as another species, and so as another step. Whether such a layer would form, or last at a process's temperature, isn't tested here.", "the_layer_alone_in_rev-vdW-DF2": {"copies_by_their_bonds": {"I to 1 Si and 1 Ti": 6, "I to 1 Si": 2}}, "known_errors": ["Against 9 binding energies of H, O and small molecules on Ru, Rh and Ir, derived from measurements, the mean absolute error was 0.33 eV (29% of the mean size) in rev-vdW-DF2, 0.49 (43%) in r²SCAN+rVV10, 0.33 (29%) in optB88-vdW and 0.29 (25%) in RPBE. In rev-vdW-DF2, all of them were too strong. RPBE's error is mostly that of NH₃ and two alkanes, which it binds too weakly or not at all. In rev-vdW-DF2, 7 differences between them of over 0.2 eV (0.61 on average) were 25% off, and 100% had the right sign. So rev-vdW-DF2 missed our pass mark (0.2 eV and 25%, with differences under 50% off and 85% right in sign). Trends between faces are barely tested. No measured case had a halogen, a precursor or a large ligand, or was on Mo or a compound.", "In all 26 whole reactions that were checked against tabulated enthalpies (of metal halides, carbonyls and RuO₄), all four methods put the way from the gaseous precursor to the film too far uphill, by a mean 1.6 to 1.9 eV a molecule (47% to 57% of the mean size). Their spread doesn't show this error, and how it's shared among the steps is unknown.", "That check is of clean faces. Among spectators only two values were checked, water's binding among O on Ru and CO's barrier to burning among O on Rh (with 0.44 of a layer, against the measured 0.5), and the mean absolute error was 0.18 eV (20% of the mean size) in rev-vdW-DF2, 0.33 (37%) in r²SCAN+rVV10, 0.18 (21%) in optB88-vdW and 0.27 (30%) in RPBE. These are too few for a pass.", "A lower arrangement may exist. A fragment that is no step's reactant has seldom had such a start.", "Of 161 random states and tops on covered faces, a search twice as long from another seed found one lower by over 0.1 eV for 29 (18%), by 1.12 eV at most, and only a higher one for 25. It found one for 1 of the 2 that had none.", "In 14 random cases with no spin in the narrower cells, VASP's r²SCAN+rVV10 gave the saddles' heights over their two ends within 0.008 eV of this program's on average (1.0% of their mean size), and 0.04 eV at worst."], "search": "The learned potential PET-MAD relaxed 112 starts, and then 96 changes to the lowest. The starts brought the free molecule down onto the layer or into a hole in it, or took its poses from the clean face, so a lower form may lie behind a barrier. Some were set aside, as one of the slab's atoms left its site (8 starts); a spectator rose out of contact with the slab (3 starts); two spectators came within bonding distance (3 starts). Another learned potential relaxed the lowest again. DFT relaxed 5 of the proposed structures.", "reaction": "TiCl4(g) → TiCl4*", "its_energy_eV": {"covered": {"rev-vdW-DF2": -0.45, "r²SCAN+rVV10": -0.42, "optB88-vdW": -0.61, "RPBE": 0.47, "range": "1.08 eV, 222% of their mean size (0.19 eV without RPBE)", "signs": "differ, but only by RPBE's"}, "clean": {"rev-vdW-DF2": -0.77, "r²SCAN+rVV10": -0.77, "optB88-vdW": -0.79, "RPBE": 0.67}}, "rise_from_the_clean_face_eV": {"rev-vdW-DF2": 0.33, "r²SCAN+rVV10": 0.34, "optB88-vdW": 0.18, "RPBE": -0.21, "range": "0.55 eV, 208% of their mean size (0.16 eV without RPBE)", "signs": "differ, but only by RPBE's"}, "in_rev-vdW-DF2": {"bonded": "no bond to the slab", "bonded_on_the_clean_face": "Ti to 2 Si and 1 Ti; Cl to 1 Ti (×2)", "bonds_to_the_slab_Å": "none, and the nearest contact is 3.24 Å", "own_bonds_Å": {"Ti1–Cl2": 2.18, "Ti1–Cl3": 2.19, "Ti1–Cl4": 2.19, "Ti1–Cl5": 2.18}, "bader_charge_e": -0.1, "bader_charges_e": {"Ti1": 1.9, "Cl2": -0.49, "Cl3": -0.5, "Cl4": -0.53, "Cl5": -0.49}, "work_function_eV": {"the_layer_alone": 4.99, "with_it": 5.08}, "wavenumbers_cm-1": "11 16 18 30 33 49 109 111 124 125 131 351 467 480 483", "to_the_nearest_spectators_Å": ["Cl4–I(l) 3.84", "Cl4–I(l) 3.87", "Cl3–I(l) 3.97"], "structure_Å": "Ti1 0.00 0.00 4.52; Cl2 -1.72 -0.98 5.44; Cl3 1.75 -1.31 4.58; Cl4 -0.51 0.43 2.43; Cl5 0.43 1.89 5.52; I(l) -4.25 0.38 1.60; I(l) -1.28 4.13 1.58; I(l) 0.54 -3.35 1.40"}, "notes": ["TiCl4* is bound differently on the clean face (Ti to 2 Si and 1 Ti; Cl to 1 Ti (×2)), so the two faces' values are of unlike states."], "run_times": ["a search for a fragment's layers with the learned potential PET-MAD (90 atoms): 1,979 s on 16 vCPUs (AMD EPYC).", "anneals by molecular dynamics, and relaxations with a learned potential, and not DFT (80 atoms): 102 s on one shared H100.", "relaxations with a learned potential, and not DFT, 2 runs (80 to 85 atoms): 1 s each on one shared H100.", "rev-vdW-DF2 relaxation of a slab in our DFT code, 10 runs (80 to 85 atoms): 59 to 621 s each on 16 vCPUs (AMD EPYC, Intel Xeon).", "rev-vdW-DF2 single point on a slab in our DFT code, with a search for lower electronic states, 4 runs (80 to 85 atoms): 53 to 441 s each on 16 vCPUs (AMD EPYC, Intel Xeon).", "a search for a fragment's poses with the learned potential PET-MAD (77 atoms): 620 s on 16 vCPUs (AMD EPYC).", "a search for a fragment's poses among spectators with the learned potential PET-MAD (85 atoms): 576 s on 16 vCPUs (Intel Xeon).", "r²SCAN+rVV10 single point on a slab in our DFT code, with a search for lower electronic states, 2 runs (80 to 85 atoms): 117 to 351 s each on 16 vCPUs (AMD EPYC, Intel Xeon).", "optB88-vdW single point on a slab in our DFT code, with a search for lower electronic states, 2 runs (80 to 85 atoms): 54 to 125 s each on 16 vCPUs (AMD EPYC, Intel Xeon).", "RPBE single point on a slab in our DFT code, with a search for lower electronic states, 2 runs (80 to 85 atoms): 54 to 62 s each on 16 vCPUs (AMD EPYC, Intel Xeon).", "rev-vdW-DF2 force constants of an adsorbate by finite differences in our DFT code (85 atoms): 1,207 s on 16 vCPUs (Intel Xeon)."]}